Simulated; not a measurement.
{"series": "Ions by the loss of Cp from MCp(NCMe), in the gas", "what_changes": "the central atom, M", "about": "These values are gathered from the members' own records, and the series may have further members that aren't given here. A pair of members is compared in the methods that have both. The methods disagree on it if two put it in opposite orders, each by more than any stated margin, and it's otherwise too close to tell if one is within that margin. Signs are counted likewise. A percentage is null where the mean size is within the margin. Agreement between methods doesn't show that they're right.", "quantities": [{"quantity": "the threshold at 0 K of dissociative attachment, with the electron on what is lost, in eV", "methods_and_checks": ["A threshold is the least energy that an electron has to bring for the parts at rest, with no barrier or resonance calculated, and a negative one means that the step gives out energy. Single points in PySCF, in a triple-zeta basis with diffuse functions (quadruple zeta for CCSD(T)), on ωB97X-D3(BJ) structures, with a shared spin–orbit shift and, unless the value is vertical, zero-point energy. A member may never have been made. Each ion has the lowest form that any start reached. Other isomers weren't searched for, and may lie lower. Thresholds of attachment aren't checked against measurements."], "members": [{"member": "e⁻ + CoCp(NCMe) → Co(NCMe) + Cp⁻", "note": "CoCp(NCMe) has 1 further Co–C contact at a bonding distance (1.94 Å). The methods disagree on the spin of CoCp(NCMe): the singlet is lower in B2GP-PLYP-D3(BJ), by up to 0.28 eV. The relaxed CoCp(NCMe) is taken as the triplet in every method. In the reference determinant of B2GP-PLYP-D3(BJ), CoCp(NCMe) is a mixture of spins (⟨S²⟩ is 2.48, against 2.00 for a pure triplet), which makes B2GP-PLYP-D3(BJ) less sure. Its own record has more doubts.", "ωB97M-V": 1.98, "PBE0-D3(BJ)": 2.05, "r²SCAN-D4": 2.3, "B2GP-PLYP-D3(BJ)": 1.46}, {"member": "e⁻ + RhCp(NCMe) → Rh(NCMe) + Cp⁻", "note": "RhCp(NCMe) has 1 further Rh–C contact at a bonding distance (1.96 Å). Rh(NCMe) has 1 further Rh–C contact at a bonding distance (2.01 Å).", "ωB97M-V": 1.57, "PBE0-D3(BJ)": 1.73, "r²SCAN-D4": 1.99, "B2GP-PLYP-D3(BJ)": 2.07}, {"member": "e⁻ + IrCp(NCMe) → Ir(NCMe) + Cp⁻", "note": "IrCp(NCMe) has 1 further Ir–C contact at a bonding distance (1.93 Å).", "ωB97M-V": 2.89, "PBE0-D3(BJ)": 3.01, "r²SCAN-D4": 3.02, "B2GP-PLYP-D3(BJ)": 3.16}, {"member": "e⁻ + CuCp(NCMe) → Cu(NCMe) + Cp⁻", "ωB97M-V": 1.63, "PBE0-D3(BJ)": 1.6, "r²SCAN-D4": 1.77, "B2GP-PLYP-D3(BJ)": 1.74}], "agreement": {"margin": 0.05, "all methods": {"on_each_member's_sign": {"agree": 4, "disagree": 0}, "on_each_pair's_order": {"agree": 3, "disagree": 3}}, "PBE0-D3(BJ) against ωB97M-V": {"on_each_member's_sign": {"agree": 4, "disagree": 0}, "on_each_pair's_order": {"agree": 5, "disagree": 1}, "mean_difference": 0.08, "mean_absolute_difference_as_percent_of_the_mean_size": 4.7, "mean_absolute_difference_in_changes_between_members_as_percent_of_their_mean_size": 14.4}, "r²SCAN-D4 against ωB97M-V": {"on_each_member's_sign": {"agree": 4, "disagree": 0}, "on_each_pair's_order": {"agree": 5, "disagree": 1}, "mean_difference": 0.252, "mean_absolute_difference_as_percent_of_the_mean_size": 12.5, "mean_absolute_difference_in_changes_between_members_as_percent_of_their_mean_size": 24.4}, "B2GP-PLYP-D3(BJ) against ωB97M-V": {"on_each_member's_sign": {"agree": 4, "disagree": 0}, "on_each_pair's_order": {"agree": 3, "disagree": 3}, "mean_difference": 0.09, "mean_absolute_difference_as_percent_of_the_mean_size": 17.3, "mean_absolute_difference_in_changes_between_members_as_percent_of_their_mean_size": 74.7}}}, {"quantity": "the threshold at 0 K of dissociative ionisation, in eV", "methods_and_checks": ["A threshold is the least energy that an electron has to bring for the parts at rest, with no barrier or resonance calculated, and a negative one means that the step gives out energy. Single points in PySCF, in a triple-zeta basis with diffuse functions (quadruple zeta for CCSD(T)), on ωB97X-D3(BJ) structures, with a shared spin–orbit shift and, unless the value is vertical, zero-point energy. A member may never have been made. Each ion has the lowest form that any start reached. Other isomers weren't searched for, and may lie lower. The check that follows covers only the members that are marked as within it. On 16 measured thresholds of dissociative ionisation (of halomethanes, three hydrides and three carbonyls), ωB97M-V is off by a mean of 0.25 eV (2.1%), which passes the limit of 3% that was set beforehand, as do its trends."], "members": [{"member": "e⁻ + CoCp(NCMe) → Co(NCMe)⁺ + Cp + 2 e⁻", "note": "CoCp(NCMe) has 1 further Co–C contact at a bonding distance (1.94 Å). The methods disagree on the spin of CoCp(NCMe): the singlet is lower in B2GP-PLYP-D3(BJ), by up to 0.28 eV. The relaxed CoCp(NCMe) is taken as the triplet in every method. In the reference determinant of B2GP-PLYP-D3(BJ), CoCp(NCMe) is a mixture of spins (⟨S²⟩ is 2.48, against 2.00 for a pure triplet), which makes B2GP-PLYP-D3(BJ) less sure. Its own record has more doubts.", "ωB97M-V": 9.16, "PBE0-D3(BJ)": 9.31, "r²SCAN-D4": 9.87, "B2GP-PLYP-D3(BJ)": 8.73}, {"member": "e⁻ + RhCp(NCMe) → Rh(NCMe)⁺ (rearranged) + Cp + 2 e⁻", "note": "RhCp(NCMe) has 1 further Rh–C contact at a bonding distance (1.96 Å). Rh(NCMe)⁺ has 1 stretched or broken Rh–C bond (3.20 Å). So this value isn't comparable with an intact ion's.", "ωB97M-V": 9.41, "PBE0-D3(BJ)": 9.67, "r²SCAN-D4": 10.09, "B2GP-PLYP-D3(BJ)": 10.12}, {"member": "e⁻ + IrCp(NCMe) → Ir(NCMe)⁺ + Cp + 2 e⁻", "note": "IrCp(NCMe) has 1 further Ir–C contact at a bonding distance (1.93 Å).", "ωB97M-V": 11.37, "PBE0-D3(BJ)": 11.63, "r²SCAN-D4": 11.83, "B2GP-PLYP-D3(BJ)": 11.96}, {"member": "e⁻ + CuCp(NCMe) → Cu(NCMe)⁺ + Cp + 2 e⁻", "ωB97M-V": 8.81, "PBE0-D3(BJ)": 8.9, "r²SCAN-D4": 9.31, "B2GP-PLYP-D3(BJ)": 9.07}], "agreement": {"margin": 0.05, "all methods": {"on_each_member's_sign": {"agree": 4, "disagree": 0}, "on_each_pair's_order": {"agree": 5, "disagree": 1}}, "PBE0-D3(BJ) against ωB97M-V": {"on_each_member's_sign": {"agree": 4, "disagree": 0}, "on_each_pair's_order": {"agree": 6, "disagree": 0}, "mean_difference": 0.19, "mean_absolute_difference_as_percent_of_the_mean_size": 2.0, "mean_absolute_difference_in_changes_between_members_as_percent_of_their_mean_size": 7.8}, "r²SCAN-D4 against ωB97M-V": {"on_each_member's_sign": {"agree": 4, "disagree": 0}, "on_each_pair's_order": {"agree": 6, "disagree": 0}, "mean_difference": 0.587, "mean_absolute_difference_as_percent_of_the_mean_size": 6.1, "mean_absolute_difference_in_changes_between_members_as_percent_of_their_mean_size": 11.7}, "B2GP-PLYP-D3(BJ) against ωB97M-V": {"on_each_member's_sign": {"agree": 4, "disagree": 0}, "on_each_pair's_order": {"agree": 5, "disagree": 1}, "mean_difference": 0.283, "mean_absolute_difference_as_percent_of_the_mean_size": 5.1, "mean_absolute_difference_in_changes_between_members_as_percent_of_their_mean_size": 47.3}}}, {"quantity": "the threshold at 0 K of dissociative attachment, with the electron on what remains, in eV", "methods_and_checks": ["A threshold is the least energy that an electron has to bring for the parts at rest, with no barrier or resonance calculated, and a negative one means that the step gives out energy. Single points in PySCF, in a triple-zeta basis with diffuse functions (quadruple zeta for CCSD(T)), on ωB97X-D3(BJ) structures, with a shared spin–orbit shift and, unless the value is vertical, zero-point energy. A member may never have been made. Each ion has the lowest form that any start reached. Other isomers weren't searched for, and may lie lower. Thresholds of attachment aren't checked against measurements."], "members": [{"member": "e⁻ + CoCp(NCMe) → Co(NCMe)⁻ (rearranged) + Cp", "note": "CoCp(NCMe) has 1 further Co–C contact at a bonding distance (1.94 Å). Co(NCMe)⁻ has 1 stretched or broken Co–N bond (3.15 Å), 1 stretched or broken C–C bond (3.99 Å) and 2 new Co–C contacts at a bonding distance (1.99, 2.00 Å). So this value isn't comparable with an intact ion's. That form came from a start with a ligand already split, which anions with most other ligands didn't have. The methods disagree on the spin of CoCp(NCMe): the singlet is lower in B2GP-PLYP-D3(BJ), by up to 0.28 eV. The relaxed CoCp(NCMe) is taken as the triplet in every method. In the reference determinant of B2GP-PLYP-D3(BJ), CoCp(NCMe) is a mixture of spins (⟨S²⟩ is 2.48, against 2.00 for a pure triplet), which makes B2GP-PLYP-D3(BJ) less sure. Its own record has more doubts.", "ωB97M-V": 0.52, "PBE0-D3(BJ)": 0.84, "r²SCAN-D4": 0.99}, {"member": "e⁻ + RhCp(NCMe) → Rh(NCMe)⁻ (rearranged) + Cp", "note": "RhCp(NCMe) has 1 further Rh–C contact at a bonding distance (1.96 Å). Rh(NCMe)⁻ has 1 stretched or broken Rh–N bond (3.07 Å), 1 stretched or broken C–C bond (2.97 Å) and 1 new Rh–C contact at a bonding distance (1.97 Å). So this value isn't comparable with an intact ion's. That form came from a start with a ligand already split, which anions with most other ligands didn't have.", "ωB97M-V": 1.25, "PBE0-D3(BJ)": 1.39, "r²SCAN-D4": 1.31, "B2GP-PLYP-D3(BJ)": 1.55}, {"member": "e⁻ + IrCp(NCMe) → Ir(NCMe)⁻ (rearranged) + Cp", "note": "IrCp(NCMe) has 1 further Ir–C contact at a bonding distance (1.93 Å). Ir(NCMe)⁻ has 1 stretched or broken Ir–N bond (3.05 Å), 1 stretched or broken C–C bond (3.07 Å) and 2 new Ir–C contacts at a bonding distance (1.88, 1.98 Å). So this value isn't comparable with an intact ion's. That form came from a start with a ligand already split, which anions with most other ligands didn't have. The methods disagree on the spin of Ir(NCMe)⁻: the triplet is lower in ωB97M-V, by up to 0.04 eV. The relaxed Ir(NCMe)⁻ is taken as the singlet in every method.", "ωB97M-V": 1.86, "PBE0-D3(BJ)": 1.91, "r²SCAN-D4": 1.66, "B2GP-PLYP-D3(BJ)": 1.92}, {"member": "e⁻ + CuCp(NCMe) → Cu(NCMe)⁻ (rearranged) + Cp", "note": "Cu(NCMe)⁻ has 1 stretched or broken Cu–N bond (3.07 Å), 1 stretched or broken C–C bond (3.87 Å) and 2 new Cu–C contacts at a bonding distance (1.91, 1.96 Å). So this value isn't comparable with an intact ion's. That form came from a start with a ligand already split, which anions with most other ligands didn't have.", "ωB97M-V": -0.07, "PBE0-D3(BJ)": 0.11, "r²SCAN-D4": 0.03, "B2GP-PLYP-D3(BJ)": 0.07}]}]}